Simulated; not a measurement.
{"formula": "Ba2TeSe", "space_group": "R3m", "property": "band gap", "method": {"name": "HSE06, without phonons or spin–orbit coupling, but for the values that name the coupling", "program": "dft", "known_error": "In our tests on 150 semiconductors to which it gave 1 to 4 eV, HSE06 missed the measured gap by 0.3 eV on average, and was up to about 1 eV too narrow in ionic ones."}, "notes": ["The change that spin–orbit coupling makes to the gap is from HSE06 made self-consistent with it.", "In our tests on 16 gaps under 4 eV, HSE06 with the coupling was 0.2 eV narrower than measured on average, and it can be 1 eV narrower in an ionic crystal.", "Coordinates of k are in the reciprocal axes of the conventional cell."], "caution": "The crystal's structure or ground state is in some doubt; see the notes after the results.", "values": {"band_gap_eV": 2.68, "gap_type": "indirect", "valence_top_at": "Γ", "conduction_bottom_at": "zone-boundary point k = (0, 0.5, 1)", "least_direct_gap_eV": 2.97, "least_direct_gap_at": "zone-boundary point k = (0, 0.5, 1)", "band_gap_with_spin_orbit_eV": 2.51, "least_direct_gap_with_spin_orbit_eV": 2.81}, "structure": {"cell": {"a": 4.686, "c": 24.909}, "sites": [["Ba", "3a", 0, 0, 0], ["Ba", "3a", 0, 0, 0.1599], ["Te", "3a", 0, 0, 0.5794], ["Se", "3a", 0, 0, 0.7478]], "relaxed_in": "r²SCAN+rVV10", "starting_structure": "a calculated one from the Alexandria database"}, "ground_state": {"method": "r²SCAN+rVV10", "program": "dft", "energy_above_hull_meV_per_atom": 102, "band_gap_eV": 2.22, "band_gap_with_spin_orbit_eV": 2.08, "magnetic_order": "none"}, "notes_on_the_results": {"notes": ["The remaining notes are on the crystal's structure and ground state.", "Another structure of this formula, one from Alexandria in space group R-3m, lies 90 meV per atom below the crystal."]}, "run_times": {"this_property": ["HSE06 single point with band energies, 2 runs (4 atoms, bands at 1 k-point): 7 s (36 k-points) and 10 s (64 k-points) on 16 vCPUs (Intel Xeon).", "HSE06+SOC single point with band energies (4 atoms, 36 k-points, bands at 1 k-point): 37 s on 16 vCPUs (Intel Xeon).", "Together these used 14 vCPU-minutes."]}}